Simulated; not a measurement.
{"formula": "NbV2Mn3", "space_group": "P4/mmm", "property": "relaxed structure and formation energy", "method": {"name": "r²SCAN", "program": "dft", "known_error": "On magnetic metals in our tests, it missed measured formation enthalpies by 0.08 eV per atom and volumes by 2% on average. Its competing phases and elements may have used any of our builds. Put on one zero, their energies agreed within 0.13 meV per atom in nine of ten, but about one magnetic run in fifty ended in another state."}, "notes": ["A learned potential took the relaxation's first steps, and DFT finished it. No distortion of lower symmetry was looked for, except any that an order of spins or orbitals brings, so the crystal may be unstable against one.", "The hull is built from a list of measured and predicted phases of these elements, in the same method. Most of those were relaxed by a learned potential and then loosely by DFT, which in a few left the potential's cell as it was.", "In our tests the cohesive energies of 22 transition metals missed by 0.4 eV per atom on average, and a compound carries its elements' errors in proportion.", "The states at the Fermi level are averaged over about 0.1 eV.", "A label such as Mn1 counts that element's sites, in the structure's order.", "The formation energy is relative to bcc Nb, bcc V and antiferromagnetic δ-Mn (lower in r²SCAN than its usual form).", "Our list of phases has no other structure of this formula, so none was compared.", "r²SCAN can give a metal moments that are too large, or that the real one lacks, and can choose the wrong order.", "r²SCAN's large moments on V made several metals' volumes over 5% too large in our tests."], "values": {"formation_energy_eV_per_atom": -0.144, "energy_above_hull_meV_per_atom": 14, "cohesive_energy_eV_per_atom": 4.39, "band_gap_eV": 0.0, "states_at_fermi_level_per_eV_per_atom": 0.45, "unenhanced_sommerfeld_coefficient_mJ_per_K2_per_mol_of_atoms": 1.06, "density_g_per_cm3": 7.05, "volume_Å3_per_atom": 14.11, "magnetic_order": "antiferromagnetic", "kind_of_order_is_decided_in_this_method": true, "net_moment_μB_per_formula_unit": 0.0, "dimensions_of_bonding": 3, "is_polar": false, "nearest_neighbours_Å": {"V–Mn": 2.54, "Nb–Mn": 2.82}, "neighbours": {"Nb": "8 Mn at 2.82 Å, 4 Nb at 2.95 Å and 2 V at 3.34 Å", "V": "8 Mn (4 at 2.54 and 4 at 2.58 Å), 5 V (4 at 2.95 and 1 at 3.03 Å) and 1 Nb at 3.34 Å", "Mn1": "8 V at 2.58 Å and 6 Mn (4 at 2.95 and 2 at 2.96 Å)", "Mn2": "4 V at 2.54 Å, 4 Nb at 2.82 Å and 5 Mn (4 at 2.95 and 1 at 2.96 Å)"}, "lowest_mixture_of_other_formulas": [{"formula": "VMn", "space_group": "Pm-3m", "share_of_atoms": 0.667, "formation_energy_eV_per_atom": -0.224, "structure_is_from": "the Materials Project"}, {"formula": "NbMn2", "space_group": "Ama2", "share_of_atoms": 0.25, "formation_energy_eV_per_atom": -0.037}, {"formula": "Nb", "share_of_atoms": 0.083}], "energy_above_that_mixture_meV_per_atom": 14}, "structure": {"cell": {"a": 2.952, "c": 9.713}, "sites": [["Nb", "1a", 0, 0, 0], ["V", "2g", 0, 0, 0.3439], ["Mn", "1d", 0.5, 0.5, 0.5], ["Mn", "2h", 0.5, 0.5, 0.1953]], "relaxed_in": "r²SCAN", "before_relaxation": {"source": "a calculated one from the Alexandria database", "space_group": "P4/mmm", "cell": {"a": 2.941, "c": 8.853}, "sites": [["Nb", "1a", 0, 0, 0], ["V", "2g", 0, 0, 0.339], ["Mn", "1d", 0.5, 0.5, 0.5], ["Mn", "2h", 0.5, 0.5, 0.1806]]}}, "run_times": {"relaxation_and_ground_state": ["The learned potential PET-OMat, first guess at the structure, which DFT may not use (6 atoms): 12 s on 4 vCPUs (AMD EPYC).", "r²SCAN single point, 4 runs (spin-polarised): from 22 s (6 atoms, 128 k-points) to 3.5 min (12 atoms, 256 k-points, light settings) on 4 vCPUs (AMD EPYC), summing to 5.0 min.", "r²SCAN single point, 5 runs (12 atoms, 256 k-points, spin-polarised, light settings): 34 s to 2.3 min each on 16 vCPUs (AMD EPYC), summing to 5.1 min.", "r²SCAN relaxation, 5 runs (spin-polarised): from 8 s (6 atoms, 486 k-points, 2 steps) to 29 s (12 atoms, 242 k-points, 6 steps) on 16 vCPUs (AMD EPYC), summing to 83 s.", "r²SCAN relaxation, 2 runs (6 atoms, 486 k-points): 8 s (2 steps) and 15 s (8 steps) on 4 vCPUs (AMD EPYC).", "r²SCAN single point, 21 runs: from 7 s (6 atoms, 512 k-points, light settings) to 38 s (12 atoms, 256 k-points, spin-polarised, light settings) on 4 vCPUs (AMD EPYC), summing to 6.7 min.", "r²SCAN single point, 8 runs (12 atoms, spin-polarised): from 11 s to 17 s (both of those: 256 k-points, light settings) on 16 vCPUs (AMD EPYC), summing to 1.8 min.", "r²SCAN single point with band energies (12 atoms, 576 k-points, bands at 155 k-points, spin-polarised): 30 s on 16 vCPUs (AMD EPYC).", "Together these used 3.2 vCPU-hours."]}}